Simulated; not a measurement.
{"formula": "Ca3AuIn3Si2", "space_group": "P-62m", "property": "plasma frequency and Fermi velocity", "method": {"name": "r²SCAN", "program": "The DFT code and BoltzTraP2 26.3.1", "known_error": "In our tests on 28 metals, its plasma frequencies missed the measured ones by 13% in the median and were mostly too high, most of all in the magnets Fe and FeSn, at 1.7 and 2.6 times the measured."}, "notes": ["BoltzTraP2 interpolated the bands from 96 irreducible k-points. The sums over the Fermi surface are at 300 K, without spin–orbit coupling. The plasma frequency is Drude's, unscreened. All electrons are taken to have one mean free path λ, which isn't calculated. Correlations that make electrons heavier are left out."], "values": {"plasma_frequency_eV": 2.65, "rms_fermi_velocity_1e5_m_per_s": 6.45, "resistivity_times_mean_free_path_1e-16_ohm_m2": 46.0, "lowest_plasma_frequency_eV": 2.57, "highest_plasma_frequency_eV": 2.69, "resistivity_times_mean_free_path_along_best_axis_1e-16_ohm_m2": 45.0, "resistivity_times_mean_free_path_along_worst_axis_1e-16_ohm_m2": 46.5}, "structure": {"cell": {"a": 7.311, "c": 4.481}, "sites": [["Ca", "3f", 0.4177, 0, 0], ["Au", "1a", 0, 0, 0], ["In", "3g", 0.7474, 0, 0.5], ["Si", "2d", "1/3", "2/3", 0.5]], "relaxed_in": "r²SCAN", "starting_structure": "a calculated one from the Alexandria database"}, "ground_state": {"method": "r²SCAN", "program": "dft", "energy_above_hull_meV_per_atom": 61, "magnetic_order": "none"}, "notes_on_the_results": {"notes": ["The plasma frequency is 2.69 eV in the ab plane and 2.57 along c, with a root mean square of 2.65. On their own k-mesh, these sums have 0.15 states per eV and atom at the Fermi level.", "The resistivity times λ is 46.5 × 10⁻¹⁶ Ω m² in the ab plane and 45.0 along c, with a harmonic mean of 46.0."]}, "run_times": {"this_property": ["r²SCAN single point with band energies (9 atoms, 324 k-points, bands at 48 k-points): 13 s on 4 vCPUs (AMD EPYC).", "r²SCAN single point with band energies, 2 runs (9 atoms, 324 k-points): 7 s (bands at 96 k-points) and 17 s (bands at 320 k-points) on 16 vCPUs (AMD EPYC).", "BoltzTraP2, band interpolation and Boltzmann transport, 2 runs (9 atoms, 5 bands): 4 s (48 irreducible k-points) and 5 s (96 irreducible k-points) on 4 vCPUs (Intel Xeon).", "Together these used 7.9 vCPU-minutes."]}}